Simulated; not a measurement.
{"formula": "NaBaFeCmO6", "space_group": "F-43m", "property": "band gap", "method": {"name": "HSE06, without phonons or spin–orbit coupling", "program": "dft", "known_error": "We have no test on such magnets, and in our tests on four magnetic dioxides of actinides HSE06 missed the measured gap by 0.3 eV on average."}, "notes": ["The least direct gap is taken within one spin.", "HSE06 can hold up moments and open a false gap in a compound that is really a metal, as many with one d electron or a mixed valence are.", "HSE06 with spin–orbit coupling isn't set up here for magnets.", "The remaining notes are on the crystal's structure and ground state.", "Nearly all the compounds of Cm from which the hull is built are copies of like elements' compounds, so a missing competing phase is likelier than usual.", "The ground state's two gaps alone don't show whether spin–orbit coupling has inverted the bands.", "r²SCAN+U can choose the wrong magnetic order, or give one to a crystal that really has none."], "caution": "The crystal's structure or ground state is in some doubt; see the notes after the results.", "structure": {"cell": {"a": 8.122}, "sites": [["Na", "4a", 0, 0, 0], ["Ba", "4b", 0.5, 0.5, 0.5], ["Fe", "4c", 0.25, 0.25, 0.25], ["Cm", "4d", 0.75, 0.75, 0.75], ["O", "24g", 0.0085, 0.25, 0.25]], "relaxed_in": "r²SCAN+U (U = 2.5 eV on Fe)", "starting_structure": "a guess, made by putting other elements into another crystal's structure, with its cell estimated from like compounds, by learned potentials and a fit to DFT's volumes"}, "values": {"band_gap_eV": 0.07, "gap_type": "indirect", "valence_top_at": "X", "conduction_bottom_at": "L", "least_direct_gap_eV": 0.62, "least_direct_gap_at": "L", "band_gap_with_spin_orbit_eV": null, "sizes_of_the_largest_moments_within_atomic_spheres_μB": {"Cm": 5.17, "Fe": 3.71, "O": 0.13}}, "ground_state": {"method": "r²SCAN+U", "program": "dft", "energy_above_hull_meV_per_atom": 91, "band_gap_eV": 0.0, "band_gap_with_spin_orbit_eV": 0.28, "magnetic_order": "ferromagnetic"}, "notes_on_the_results": {"notes": ["Both edges belong to the majority spin.", "The remaining notes are on the crystal's structure and ground state.", "The Fe ions lie on a symmetry axis and, by a rough count from the net moment, may have their d level partly filled, and no run started from a Jahn–Teller distortion that alternates from ion to ion. So r²SCAN+U could have missed a gap that needs such a distortion, or an order of the orbitals or charges.", "The crystal comes out as a metal with its U, which suits insulators: a U favours moments, and an order of charges or orbitals that would open a gap can be missed."]}, "run_times": {"this_property": ["HSE06 single point with band energies, 3 runs (10 atoms, 5×5×5 k-mesh, bands at 3 k-points, spin-polarised): 85 s to 1.8 min each on 16 vCPUs (Intel Xeon), summing to 4.9 min.", "PBEsol+U single point, 7 runs (10 atoms, 16 k-points, spin-polarised): 3 to 12 s each on 4 vCPUs, summing to 66 s.", "PBEsol+U search for the lowest filling of the orbitals (10 atoms, 16 k-points, spin-polarised, light settings): 65 s on 4 vCPUs (Intel Xeon).", "Together these used 88 vCPU-minutes."]}}